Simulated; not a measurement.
{"formula": "RbBr2Cl", "space_group": "R3m", "property": "orbital make-up of the electronic states", "method": {"name": "r²SCAN+rVV10, with Löwdin's projections of the states", "program": "our DFT code", "known_error": "In our tests on 61 crystals, our DFT code and VASP agreed within 0.05 eV on a centre and 1 point on a share nine times in ten, but another choice of orbitals often changes a share by 10 to 60% of itself, and typically moves a centre by 0.1 eV, or by 0.3 for an early metal's d and 0.7 for a metal's p."}, "notes": ["Our DFT code projects the states on free atoms' orbitals, made orthogonal by Löwdin's method, and our own script averages over energy, so counts and shares are approximate.", "A shell's centre is the mean energy of the middle 80% of its filled states, over all its element's atoms, and its marks are the means around their 10% and 90% points. Its count includes its share of the bonds, so a formally empty shell has one too.", "Energies are from the valence-band top, and states are counted down to −17 eV. A shell may have gaps between its marks, so its centre is a mean and needn't be a level. Weight in a distant band can pull a mark far out, and the centre too.", "The shares of the highest filled and the lowest empty state are means over any states that are degenerate with them. Those within 0.3 eV can differ, since a flatter band nearby can outweigh that state.", "The rest of the states lies in shells that aren't named, such as most elements' outer s, or in no orbital, as between the atoms. Most metals' empty p shells aren't projected on, so their neighbours' counts and shares take in part of that weight.", "These states are calculated without spin–orbit coupling, which would split Br 4p and Rb 4p.", "The remaining notes are on the crystal's structure and ground state.", "The gap of a halide in r²SCAN+rVV10 is typically 25 to 35% too narrow, by our tests."], "caution": "The crystal's structure or ground state is in some doubt; see the notes after the results.", "values": {"filled_shells": {"Rb 4p": {"electrons_per_atom": 6.0, "centre_eV": -9.39, "lower_mark_eV": -9.5, "upper_mark_eV": -9.3}, "Br 4p": {"electrons_per_atom": 5.2, "centre_eV": -1.81, "lower_mark_eV": -4.4, "upper_mark_eV": -0.3}, "Cl 3p": {"electrons_per_atom": 5.5, "centre_eV": -1.65, "lower_mark_eV": -4.0, "upper_mark_eV": -0.6}}, "shares_within_0.3_eV_of_the_valence_band_top_percent": {"Br 4p": 85, "Cl 3p": 14, "the rest": 1}, "shares_within_0.3_eV_of_the_conduction_band_bottom_percent": {"Br 4p": 71, "Cl 3p": 20, "the rest": 9}, "shares_of_the_highest_filled_state_percent": {"Br 4p": 89, "Cl 3p": 10}, "shares_of_the_lowest_empty_state_percent": {"Br 4p": 66, "Cl 3p": 18, "the rest": 16}}, "structure": {"cell": {"a": 6.071, "c": 11.787}, "sites": [["Rb", "3a", 0, 0, 0], ["Br", "3a", 0, 0, 0.2972], ["Br", "3a", 0, 0, 0.5103], ["Cl", "3a", 0, 0, 0.7181]], "relaxed_in": "r²SCAN+rVV10", "starting_structure": "a calculated one from the Alexandria database"}, "ground_state": {"method": "r²SCAN+rVV10", "program": "our DFT code", "energy_above_hull_meV_per_atom": 40, "magnetic_order": "none"}, "notes_on_the_results": {"notes": ["The highest energy at which Rb 4p holds most of the states is −9.28 eV, and the next band begins 4.50 eV above that.", "The remaining notes are on the crystal's structure and ground state.", "The crystal's relaxation began in space group Cm with 4 atoms in the primitive cell, and ended within 0.03 Å of the higher symmetry of space group R3m.", "The crystal lies 40 meV per atom above another structure of this formula, one from our own calculations in space group Pnma."]}, "run_times": {"this_property": ["Our DFT code, r²SCAN+rVV10 single point with density of states (4 atoms, 5×5×5 k-mesh, 12×12×12 k-mesh for the density of states): 21 s on 16 vCPUs (Intel Xeon)."]}}